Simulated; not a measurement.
{"formula": "Ba2PdCu2", "space_group": "C2/m", "property": "orbital make-up of the electronic states", "method": {"name": "r²SCAN, with Löwdin's projections of the states", "program": "our DFT code", "known_error": "In our tests on 61 crystals, our DFT code and VASP agreed within 0.05 eV on a centre and 1 point on a share nine times in ten, but another choice of orbitals often changes a share by 10 to 60% of itself, and typically moves a centre by 0.1 eV, or by 0.3 for an early metal's d and 0.7 for a metal's p."}, "notes": ["Our DFT code projects the states on free atoms' orbitals, made orthogonal by Löwdin's method, and our own script averages over energy, so counts and shares are approximate.", "A shell's centre is the mean energy of the middle 80% of its filled states, over all its element's atoms, and its marks are the means around their 10% and 90% points. Its count includes its share of the bonds, so a formally empty shell has one too.", "Energies are from the Fermi level, and states are counted down to −12 eV, or −17 for Ba 5p. A shell may have gaps between its marks, so its centre is a mean and needn't be a level. Weight in a distant band can pull a mark far out, and the centre too.", "Densities of states are of both spins, and are converged to about 5%, except beside narrow peaks and in dips. Those at the Fermi level are averaged over about 0.1 eV, so beside a steep edge they take in its tail.", "The empty d shell of Ba is projected on for the shares, and not for the counts.", "The d shell of Ba is wide enough to take in part of the neighbours' states, so its weight at the Fermi level can be too high.", "These states are calculated without spin–orbit coupling, which would split Ba 5p."], "caution": "Some of these results are doubtful; see the notes after them.", "structure": {"cell": {"a": 11.71, "b": 4.496, "c": 11.686, "beta": 115.6}, "sites": [["Ba", "4i", 0.097, 0, 0.3902], ["Ba", "4i", 0.2973, 0, 0.8641], ["Pd", "4i", 0.4358, 0, 0.1838], ["Cu", "4i", 0.0335, 0, 0.9147], ["Cu", "4i", 0.4056, 0, 0.3912]], "relaxed_in": "r²SCAN", "starting_structure": "a calculated one from the Alexandria database"}, "values": {"filled_shells": {"Ba 5p": {"electrons_per_atom": 6.0, "centre_eV": -13.99, "lower_mark_eV": -14.4, "upper_mark_eV": -13.7}, "Pd 4d": {"electrons_per_atom": 9.7, "centre_eV": -2.8, "lower_mark_eV": -3.7, "upper_mark_eV": -1.8}, "Cu 3d": {"electrons_per_atom": 9.9, "centre_eV": -2.74, "lower_mark_eV": -3.4, "upper_mark_eV": -2.0}}, "states_at_the_fermi_level_per_eV_per_atom": 0.49, "mean_states_per_eV_per_atom_in_ranges_from_the_fermi_level": {"−1.5 to 0 eV": 0.42, "−0.3 to 0 eV": 0.44, "0 to 0.3 eV": 0.62, "0 to 1.5 eV": 0.74}, "shares_at_the_fermi_level_percent": {"Ba 5d": 49, "Pd 4d": 6, "Cu 3d": 5, "the rest": 40}, "states_at_the_fermi_level_per_eV_per_atom_of_its_element": {"Ba 5d": 0.6, "Pd 4d": 0.14, "Cu 3d": 0.063}}, "ground_state": {"method": "r²SCAN", "program": "our DFT code", "energy_above_hull_meV_per_atom": 64, "magnetic_order": "none"}, "notes_on_the_results": {"notes": ["Within 1.5 eV of the Fermi level the density of states, per eV and atom and averaged over about 0.1 eV, is highest (1.36) at the upper end of that range. Within 1.5 eV of the Fermi level it is lowest (0.27) at −0.45 eV.", "The rest of the states lies in shells that aren't named, such as most elements' outer s, or in no orbital, as between the atoms. At the Fermi level it is so large that the named shells are a poor description. Most metals' empty p shells aren't projected on, so their neighbours' counts and shares take in part of that weight."]}, "run_times": {"this_property": ["Our DFT code, r²SCAN single point with density of states, 2 runs (10 atoms, 9×9×9 k-mesh, 16×16×16 k-mesh for the density of states): 2.1 to 3.3 min each on 16 vCPUs.", "Of these, the runs added for the analysis of the shells (methods run: r²SCAN) used 34 vCPU-minutes.", "Of these, the runs added for the analysis of the Fermi level (methods run: r²SCAN) used 53 vCPU-minutes.", "A calculation may also rest on runs that weren't added for it."]}}